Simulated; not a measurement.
{"title": "On fluorinated monoclinic HfO₂(-111), with 18.3 F per nm², one Hf atom takes 2 PMe₃", "sort": "ligand addition", "process": "A model of a step in thermal atomic layer etching. Materials and reagents are varied systematically, so this pair needn't be a known or workable etch.", "surface": "fluorinated monoclinic HfO₂(-111), with 18.3 F per nm². The reacting atom is one of the top Hf atoms, chosen for its bonds to F. As prepared it has 5 F and 3 O as neighbours, of which 1 F is terminal. But the starting surface here is a rebuilt form that a search found, 1.19 eV below the prepared one in r²SCAN+rVV10, in which the Hf atom has already come out onto the surface, 6.3 Å from its site, and has 6 F as neighbours. An O and an F have also traded sites 8 Å from that atom, which gives 0.2 eV of that gain.", "notation": "Each energy is that of its equation's right side less the left, so it's negative where energy is released. What isn't in square brackets is a gas. PMe₃ is trimethylphosphine.", "series": [{"series": "On fluorides and fluorinated surfaces, a metal atom takes 2 PMe₃", "what_changes": "the surface", "here": "fluorinated monoclinic HfO₂(-111), with 18.3 F per nm²"}, {"series": "On surfaces of HfO₂ that end in a halide, a metal atom takes 2 PMe₃", "what_changes": "the face or the site", "here": "fluorinated monoclinic HfO₂(-111), with 18.3 F per nm²"}, {"series": "On fluorinated monoclinic HfO₂(-111), with 18.3 F per nm², one Hf atom takes 2 of a neutral base", "what_changes": "the ligand", "here": "PMe₃"}, {"series": "On fluorinated monoclinic HfO₂(-111), with 18.3 F per nm², one Hf atom takes one PMe₃ after another", "what_changes": "their number", "here": 2}], "method": {"slab": "The slab was cut from the bulk crystal, with 3 trilayers, of which the lowest is held. Some of the top layer's O were each exchanged for two F, at places that were sought with the learned potential PET-MAD and ranked in r²SCAN+rVV10. That layer is an oxyfluoride, with about a quarter of the F below the surface. Its back has the same ending, which is held too. For this record DFT relaxed all but the 48 held atoms of the slab's 132 (Hf₃₆O₄₈F₄₈), in a periodic cell of 11.87 by 12.09 Å at 114° (1.31 nm²) that is 30 Å high.", "dft": "Plane-wave PAW DFT in our DFT code, with a cutoff of 570 eV (around which the plane waves fade out), the Γ point alone, Gaussian smearing of 0.02 eV and a dipole correction. Each gas is one molecule in a box, at the same cutoff. Structures were converged on r²SCAN+rVV10's own forces, to 0.03 eV/Å unless a doubt says otherwise, by our optimiser, in which a learned potential only chooses the next point. Each energy is then a single point with a search for lower electronic states, magnetic ones included. The values in HSE06-D3(BJ), rev-vdW-DF2, RPBE and ωB97M-V are such single points on r²SCAN+rVV10's structures, and not those methods' own minima or saddles. RPBE has no dispersion term, so can put a state that dispersion binds, as it does a large adsorbed molecule, far too high.", "search": "Each changed surface was searched with the potential PET-MAD-S 1.6, learned from r²SCAN without spin, with D3(BJ) added, in 528 to 816 relaxations from random starts, short hot dynamics, ligands placed anew and hops of anions. Only forms in which every ligand is whole and bonded to the reacting atom, and no other metal atom has moved by over 1.6 Å, were counted. Those counts include a deeper search, from new starts and with more moves of anions, for the starting surface, the surface with 1 PMe₃ on its Hf atom, the surface with 2 PMe₃ on its Hf atom and the surface without its Hf atom and 4 F. The prepared surface stays the start unless DFT puts another form over 0.1 eV lower. A further search began from a form of the state before that DFT had relaxed. More starts were then made from these states' forms and their relatives' (with other ligands, or more or fewer, on this slab or a like one), and most were first relaxed and ranked with a second learned potential. Such a start led DFT to the given form of [the starting surface], [the surface with 1 PMe₃ on its Hf atom] and [the surface without its Hf atom and 4 F]. This record's counts and times leave out that ranking, and the starts that weren't kept. Molecules' shapes and spins were searched with the learned potential OrbMol-v2. DFT relaxed the lowest one or few of each, and its own lowest is given. A lower form may exist."}, "known_errors": ["This sort of step hasn't been checked against measurements on surfaces.", "A search with twice the effort and another seed led DFT to a form of one of the changed surfaces over 0.1 eV lower in 11 of 46 repeated cases (by up to 1.33 eV). Those repeats were made without any deeper search. On halides, slabs with 1.5 to 2.1 times the atoms changed 12 cases' energies by 0.076 eV on average (2.1% of their mean size), and by at most 0.22. VASP, on the same structures and where it found the same total moments, changed 26 cases' energies by 0.035 eV on average (1.3% of their mean size), and by at most 0.18. A finer k-mesh changed 24 cases' energies by 0.007 eV on average (0.2% of their mean size), and by at most 0.08.", "With two or more ligands on the atom, one search alone can miss a far lower form. ", "Molecules and crystals passed our check of the changes between like cases, against measured or tabulated enthalpies, which include the vibrations that these energies lack. r²SCAN+rVV10's mean errors, with their shares of the enthalpies' mean size, were 0.17 eV (5%) for 19 sublimations of halides, 0.10 eV (9%) for 13 gaseous dimers and adducts, 0.31 eV (33%) for 9 gas reactions that each exchange two to four F for Cl (half of it from InF₃ alone) and 0.33 eV (35%) for 4 reactions that form gaseous acetylacetonates. In the first two groups its values mostly lie above the enthalpies. On r²SCAN+rVV10's structures the four shares were 4, 8, 50 and 52% in HSE06-D3(BJ); 11, 10, 39 and 46% in rev-vdW-DF2; 43, 42, 41 and 53% in RPBE; 4, 5, 35 and 24% in ωB97M-V.", "Energies are electronic ones, extrapolated to no smearing, with no zero-point, thermal or entropy terms and no spin–orbit coupling. They hold for this slab and coverage, and the slab's size wasn't varied for this case.", "These are differences between minima. No barrier was calculated, nor any decomposition of the ligands, and each gas is the one written molecule, though some would condense or form larger ones."], "doubts": ["Some of these results are doubtful; see the notes after them."], "values": [{"quantity": "energy to take up the last ligand", "definition": "[the surface with 1 PMe₃ on its Hf atom] + PMe₃ → [the surface with 2 PMe₃ on its Hf atom]", "eV": {"r²SCAN+rVV10": -1.3, "HSE06-D3(BJ)": -1.37, "rev-vdW-DF2": -1.12, "RPBE": -0.38, "ωB97M-V": -1.2}, "agreement": "The 4 methods with dispersion agree on the sign, and span 0.25 eV, or 19% of r²SCAN+rVV10's value. RPBE, without dispersion, has the same sign as r²SCAN+rVV10."}, {"quantity": "energy for the atom to leave with its ligands", "definition": "[the surface with 2 PMe₃ on its Hf atom] → [the surface without its Hf atom and 4 F] + HfF₄(PMe₃)₂", "eV": {"r²SCAN+rVV10": 4.02, "HSE06-D3(BJ)": 3.91, "rev-vdW-DF2": 3.13, "RPBE": 0.57, "ωB97M-V": 4.09}, "agreement": "The 4 methods with dispersion agree on the sign, and span 0.96 eV, or 24% of r²SCAN+rVV10's value. RPBE, without dispersion, has the same sign as r²SCAN+rVV10."}, {"quantity": "energy for the atom to leave as its plain halide", "definition": "[the starting surface] → [the surface without its Hf atom and 4 F] + HfF₄", "eV": {"r²SCAN+rVV10": 2.78, "HSE06-D3(BJ)": 2.59, "rev-vdW-DF2": 2.19, "RPBE": 1.03, "ωB97M-V": 2.87}, "agreement": "The 4 methods with dispersion agree on the sign, and span 0.68 eV, or 24% of r²SCAN+rVV10's value. RPBE, without dispersion, has the same sign as r²SCAN+rVV10."}, {"quantity": "energy of the whole removal from this site", "definition": "[the starting surface] + 2 PMe₃ → [the surface without its Hf atom and 4 F] + HfF₄(PMe₃)₂", "eV": {"r²SCAN+rVV10": 1.0, "HSE06-D3(BJ)": 0.86, "rev-vdW-DF2": 0.68, "RPBE": 0.27, "ωB97M-V": 1.17}, "agreement": "The 4 methods with dispersion agree on the sign, and span 0.49 eV, or 49% of r²SCAN+rVV10's value. RPBE, without dispersion, has the same sign as r²SCAN+rVV10."}], "notes": ["In the search for the surface with 1 PMe₃ on its Hf atom, the learned potential met a form 0.58 eV below the given one, in which a ligand was no longer bonded to the reacting atom, and which DFT didn't calculate. That form was passed over, so the state may be metastable.", "With 1 PMe₃, 1 of the surface's own O has changed site. That state's energy includes this, on which the methods can differ much.", "With 1 PMe₃, the Hf atom has moved 6.6 Å from its place in the rebuilt surface.", "In the search for the surface with 2 PMe₃ on its Hf atom, the learned potential met a form 0.12 eV below its own lowest, in which a ligand broke up or bonded to another atom than a metal's, and which DFT didn't calculate. That form was passed over, so the state may be metastable.", "With 2 PMe₃, 1 of the surface's own O has changed site. That state's energy includes this, on which the methods can differ much."], "states": {"about": "All of these are r²SCAN+rVV10's, unless a key names another method. An atom's number is its place in the cell, and a bonded neighbour is any atom within about 1.3 times the sum of the covalent radii. A slab's gap and edges are those of the whole thin slab at its k-points, surface states and underside included, so they aren't the material's own. Where a molecule has no bound empty level, its LUMO is a state of its box. The dipole is the whole cell's, and is positive where its positive end is on top. Numbers differ from state to state. Positions are those of the reacting atom, its ligands and their bonded neighbours, or of the atoms around a vacancy, with the vacuum along +z.", "each": [{"state": "the starting surface", "formula": "Hf₃₆O₄₈F₄₈", "other_starts_relaxed_by_dft_lie_higher_by_eV": [0.22, 0.35, 0.62, 0.67, 0.68, 0.76, 0.77, 0.9, 1.19], "bonded_neighbours_Å": {"Hf112": "F127 1.88, F131 1.89, F95 1.89, F125 2.19, F130 2.20, F128 2.22"}, "bonds_that_tie_it_to_the_surface_Å": {"Hf112": [2.19, 2.2, 2.22]}, "bader_charges_e": {"Hf112": 2.85}, "gap_eV": {"r²SCAN+rVV10": 5.09, "HSE06-D3(BJ)": 6.27}, "band_edges_from_the_vacuum_eV": {"r²SCAN+rVV10": {"highest_filled": -9.91, "lowest_empty": -4.83}, "HSE06-D3(BJ)": {"highest_filled": -10.78, "lowest_empty": -4.51}}, "dipole_e_Å": -0.24, "positions_Å": "F95 0.26 -3.77 18.75; Hf112 -0.50 -2.18 18.07; F125 -1.22 -0.74 16.59; F127 -1.98 -1.86 19.19; F128 0.85 -2.43 16.33; F130 -1.84 -3.41 16.84; F131 0.70 -0.86 18.68"}, {"state": "the surface with 1 PMe₃ on its Hf atom", "formula": "Hf₃₆PC₃H₉O₄₈F₄₈", "other_starts_relaxed_by_dft_lie_higher_by_eV": [0.14, 0.25, 0.25, 0.97, 1.21, 1.49, 1.52, 1.57, 1.59], "bonded_neighbours_Å": {"Hf112": "F100 1.89, F129 1.89, F132 2.07, F127 2.13, F124 2.13, P133 2.72"}, "bonds_that_tie_it_to_the_surface_Å": {"Hf112": [2.07, 2.13, 2.13]}, "ligands'_bonds_to_metal_atoms_Å": ["PMe₃: P133–Hf112 2.72"], "rise_from_its_starting_place_Å": -0.12, "bader_charges_e": {"Hf112": 2.77, "P133": 1.66, "sum over the ligands": 0.26}, "gap_eV": {"r²SCAN+rVV10": 4.17, "HSE06-D3(BJ)": 5.07}, "dipole_e_Å": 0.83}, {"state": "the surface with 2 PMe₃ on its Hf atom", "formula": "Hf₃₆P₂C₆H₁₈O₄₈F₄₈", "other_starts_relaxed_by_dft_lie_higher_by_eV": [0.03, 0.03, 0.14, 0.19, 1.8, 1.83, 1.98, 2.35], "bonded_neighbours_Å": {"Hf112": "F119 1.92, F122 1.93, F121 2.12, F130 2.16, F116 2.17, P133 2.75, P146 2.76"}, "bonds_that_tie_it_to_the_surface_Å": {"Hf112": [2.12, 2.16, 2.17]}, "ligands'_bonds_to_metal_atoms_Å": ["PMe₃: P133–Hf112 2.75", "PMe₃: P146–Hf112 2.76"], "rise_from_its_starting_place_Å": -0.07, "bader_charges_e": {"Hf112": 2.69, "P133": 1.69, "P146": 1.69, "sum over the ligands": 0.46}, "gap_eV": {"r²SCAN+rVV10": 3.57, "HSE06-D3(BJ)": 4.46}, "band_edges_from_the_vacuum_eV": {"r²SCAN+rVV10": {"highest_filled": -5.98, "lowest_empty": -2.41}, "HSE06-D3(BJ)": {"highest_filled": -6.55, "lowest_empty": -2.09}}, "dipole_e_Å": 1.54, "positions_Å": "Hf112 -0.32 -2.11 18.00; F116 -1.10 -0.72 16.53; F119 -1.74 -1.91 19.27; F121 0.90 -2.52 16.31; F122 1.32 -2.31 18.99; F130 -1.73 -3.24 16.82; P133 0.23 0.39 19.00; C134 0.13 0.19 20.81; C135 1.86 1.13 18.73; C136 -0.97 1.71 18.63; H137 0.88 -0.54 21.12; H138 -0.86 -0.18 21.08; H139 0.32 1.14 21.31; H140 1.93 1.52 17.72; H141 2.63 0.37 18.86; H142 2.03 1.94 19.44; H143 -0.88 1.99 17.58; H144 -1.98 1.34 18.81; H145 -0.78 2.59 19.25; P146 -0.44 -4.65 19.07; C147 0.77 -5.94 18.60; C148 -0.18 -4.45 20.86; C149 -2.05 -5.48 18.93; H150 1.77 -5.51 18.58; H151 0.73 -6.77 19.31; H152 0.52 -6.32 17.61; H153 -0.92 -3.75 21.25; H154 0.81 -4.03 21.03; H155 -0.27 -5.40 21.38; H156 -2.11 -6.33 19.61; H157 -2.84 -4.76 19.17; H158 -2.20 -5.84 17.92"}, {"state": "PMe₃", "formula": "PC₃H₉", "bader_charges_e": {"P1": 1.6}}, {"state": "the surface without its Hf atom and 4 F", "formula": "Hf₃₅O₄₈F₄₄", "other_starts_relaxed_by_dft_lie_higher_by_eV": [0.29, 0.32, 0.35, 0.35, 0.69, 0.93, 1.0, 1.0, 1.02, 1.18], "bonded_neighbours_Å": {"F124": "Hf105 1.89", "F126": "Hf111 1.89", "F121": "Hf103 1.89", "Hf105": "F124 1.89, F100 2.22, O93 2.11, O110 2.14, O88 2.18, O86 2.21, O80 2.23", "F123": "Hf106 1.90", "Hf112": "F127 1.87, F116 2.10, F99 2.22, F113 2.43, O85 2.05, O110 2.12, O88 2.14", "Hf106": "F123 1.90, F119 2.18, O89 2.10, O108 2.12, O85 2.14, O91 2.23, O79 2.27"}, "gap_eV": {"r²SCAN+rVV10": 5.04, "HSE06-D3(BJ)": 6.23}, "dipole_e_Å": -0.01, "positions_Å": "Hf105 -3.50 9.35 14.50; Hf106 2.61 13.06 14.53; Hf112 -0.61 10.79 15.18; F121 -6.46 10.78 16.63; F123 2.82 12.85 16.41; F124 -3.72 9.42 16.38; F126 -7.11 7.24 16.94"}, {"state": "HfF₄(PMe₃)₂", "formula": "HfP₂C₆H₁₈F₄", "bonded_neighbours_Å": {"Hf1": "F4 1.92, F5 1.92, F2 1.96, F3 1.96, P6 2.82, P19 2.82"}, "bader_charges_e": {"Hf1": 2.71, "F2": -0.76, "F3": -0.76, "F4": -0.73, "F5": -0.73, "P6": 1.66, "P19": 1.66}, "homo_lumo_gap_eV": {"r²SCAN+rVV10": 5.17, "HSE06-D3(BJ)": 6.05}, "positions_Å": "Hf1 10.52 8.32 10.66; F2 9.21 6.86 10.71; F3 10.96 10.17 10.22; F4 11.05 8.31 12.51; F5 11.93 7.44 9.70; P6 8.31 9.80 11.62; C7 8.81 10.58 13.19; C8 6.75 8.95 12.04; C9 7.78 11.23 10.62; H10 9.09 9.81 13.90; H11 8.01 11.20 13.60; H12 9.69 11.20 13.01; H13 6.04 9.63 12.51; H14 6.97 8.13 12.72; H15 6.32 8.53 11.14; H16 7.31 10.89 9.70; H17 7.08 11.86 11.17; H18 8.67 11.80 10.35; P19 9.27 8.42 8.13; C20 7.49 8.04 8.07; C21 9.43 9.91 7.09; C22 9.99 7.10 7.10; H23 6.92 8.85 8.52; H24 7.32 7.13 8.65; H25 7.14 7.90 7.04; H26 9.01 9.76 6.09; H27 10.49 10.16 7.00; H28 8.93 10.75 7.57; H29 9.52 7.06 6.11; H30 9.85 6.15 7.61; H31 11.06 7.27 7.00"}, {"state": "HfF₄", "formula": "HfF₄", "bonded_neighbours_Å": {"Hf1": "F5 1.89, F2 1.89, F4 1.89, F3 1.89"}, "bader_charges_e": {"Hf1": 2.78, "F5": -0.69}}]}, "notes_on_the_results": {"doubts": ["In the surface with 1 PMe₃ on its Hf atom, 5 atoms that lay over 6 Å from the site have moved by over 0.9 Å, so its energy includes a wider rearrangement, and may depend on the cell."]}, "run_times": ["r²SCAN+rVV10 relaxation in our DFT code, with the learned potential PET-MAD choosing the steps, 45 runs (127 to 158 atoms): 49 to 1,016 s each on 16 vCPUs (AMD EPYC, AMD EPYC 9755, Intel Xeon).", "r²SCAN+rVV10 single point in our DFT code, with a search for lower electronic states, 45 runs (127 to 158 atoms): 107 to 492 s each on 16 vCPUs (AMD EPYC, AMD EPYC 9755, AMD EPYC 9R45, Intel Xeon, Intel Xeon 6975P-C).", "search for low forms with the learned potential PET-MAD and D3(BJ), 12 runs (127 to 158 atoms): 995 to 7,821 s each on 16 vCPUs (AMD EPYC, Intel Xeon).", "search for low forms with the learned potential PET-MAD and D3(BJ), 2 runs (132 atoms): 2,645 to 3,143 s each on 32 vCPUs (AMD EPYC).", "rev-vdW-DF2 single point in our DFT code, with a search for lower electronic states, 5 runs (127 to 158 atoms): 71 to 183 s each on 16 vCPUs (AMD EPYC, AMD EPYC 9755, Intel Xeon).", "RPBE single point in our DFT code, with a search for lower electronic states, 5 runs (127 to 158 atoms): 51 to 156 s each on 16 vCPUs (AMD EPYC, AMD EPYC 9755).", "HSE06-D3(BJ) single point in our DFT code, with a search for lower electronic states, 4 runs (127 to 145 atoms): 23 to 32 s each on one H100.", "ωB97M-V single point in our DFT code, with a search for lower electronic states, 4 runs (127 to 145 atoms): 56 to 71 s each on one H100.", "HSE06-D3(BJ) single point in our DFT code, with a search for lower electronic states (158 atoms): 2,292 s on 16 vCPUs (Intel Xeon).", "ωB97M-V single point in our DFT code, with a search for lower electronic states (158 atoms): 2,208 s on 16 vCPUs (AMD EPYC).", "search for a molecule's low forms with the learned potential OrbMol-v2, 3 runs (5 to 31 atoms): 16 to 70 s each on 8 vCPUs (AMD EPYC, Intel Xeon).", "r²SCAN+rVV10 relaxation of a molecule in our DFT code, with the learned potential OrbMol-v2 choosing the steps, 3 runs (5 to 31 atoms): 21 to 67 s each on 16 vCPUs (AMD EPYC).", "r²SCAN+rVV10 single point of a molecule in our DFT code, with a search for lower electronic states, 2 runs (5 to 13 atoms): 38 to 57 s each on 8 vCPUs (AMD EPYC).", "rev-vdW-DF2 single point of a molecule in our DFT code, with a search for lower electronic states, 2 runs (5 to 13 atoms): 22 s each on 8 vCPUs (AMD EPYC).", "RPBE single point of a molecule in our DFT code, with a search for lower electronic states, 2 runs (5 to 13 atoms): 11 to 13 s each on 8 vCPUs (AMD EPYC).", "HSE06-D3(BJ) single point of a molecule in our DFT code, with a search for lower electronic states (13 atoms): 32 s on 8 vCPUs (AMD EPYC).", "ωB97M-V single point of a molecule in our DFT code, with a search for lower electronic states (13 atoms): 83 s on 8 vCPUs (AMD EPYC).", "r²SCAN+rVV10 single point of a molecule in our DFT code, with a search for lower electronic states (31 atoms): 134 s on 16 vCPUs (AMD EPYC).", "rev-vdW-DF2 single point of a molecule in our DFT code, with a search for lower electronic states (31 atoms): 42 s on 16 vCPUs (AMD EPYC).", "RPBE single point of a molecule in our DFT code, with a search for lower electronic states (31 atoms): 41 s on 16 vCPUs (AMD EPYC).", "HSE06-D3(BJ) single point of a molecule in our DFT code, with a search for lower electronic states, 2 runs (5 to 31 atoms): 11 to 16 s each on one H200.", "ωB97M-V single point of a molecule in our DFT code, with a search for lower electronic states (31 atoms): 53 s on one H200.", "ωB97M-V single point of a molecule in our DFT code, with a search for lower electronic states (5 atoms): 17 s on one H100."]}